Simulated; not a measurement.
{"formula": "CsVMo2O8", "space_group": "P-3m1", "property": "effective masses", "method": {"name": "r²SCAN+U without spin–orbit coupling or phonons, as the bare bands' conductivity masses, averaged over each edge's carriers at 300 K", "program": "The DFT code and BoltzTraP2 26.3.1"}, "notes": ["A carrier's mass is the harmonic mean over directions.", "The distance to the next band is the least at one k-point, among the states within 0.1 eV of the edge.", "The masses are averaged over magnetic domains.", "The moments are held in their order, which a real crystal may have lost at 300 K. Another order, even of nearly the same energy, can halve or double a heavy mass.", "Values are capped at 50 mₑ. A heavier mass is only rough, and the interpolation's noise can make it far too light.", "These masses can depend strongly on the U, and with the same U two codes differed by a quarter in one of our tests. Real carriers in such a crystal may hop as small polarons, which are left out.", "The remaining notes are on the crystal's structure and ground state.", "In our tests on oxides, the gap in r²SCAN with a U missed measured ones by 0.5 eV on average, and was about as often too wide as too narrow.", "r²SCAN+U can choose the wrong magnetic order, or give one to a crystal that really has none."], "caution": "Some of these results are doubtful; see the notes after them.", "structure": {"cell": {"a": 5.716, "c": 8.041}, "sites": [["Cs", "1a", 0, 0, 0], ["V", "1b", 0, 0, 0.5], ["Mo", "2d", "1/3", "2/3", 0.2863], ["O", "2d", "1/3", "2/3", 0.072], ["O", "6i", 0.1625, 0.8375, 0.3554]], "relaxed_in": "r²SCAN+U (U = 1 eV on V and 2.7 eV on Mo)", "starting_structure": "a measured one from the Crystallography Open Database"}, "values": {"electron_mass_mₑ": 15, "electron_masses_by_direction_mₑ": {"in the ab plane": 10, "along c": "over 50"}, "electron_density_of_states_mass_mₑ": 12, "effective_density_of_conduction_states_at_300_K_per_cm3": 1.1e+21, "distance_to_the_next_conduction_band_of_its_spin_eV": 0.75, "hole_mass_mₑ": 5.9, "hole_masses_by_direction_mₑ": {"in the ab plane": 3.9, "along c": "over 50"}, "hole_density_of_states_mass_mₑ": 10, "effective_density_of_valence_states_at_300_K_per_cm3": 8e+20, "distance_to_the_next_valence_band_of_its_spin_eV": 0.07}, "ground_state": {"method": "r²SCAN+U", "program": "dft", "energy_above_hull_meV_per_atom": 5, "magnetic_order": "antiferromagnetic"}, "notes_on_the_results": {"notes": ["Electrons: 10.1 mₑ in the ab plane and 120 along c, with a harmonic mean of 14.5. Their density-of-states mass, with all bands and valleys, is 12.3 mₑ. At the edge's own wavevector, the next band of its spin lies 0.82 eV higher. Among the states within 0.1 eV of the edge, that vertical distance falls to about 0.75 eV.", "Holes: 3.93 mₑ in the ab plane and over 3400 along c, with a harmonic mean of 5.89. Their density-of-states mass, with all bands and valleys, is 10.0 mₑ. At the edge's own wavevector, the next band of its spin lies 0.19 eV lower. Among the states within 0.1 eV of the edge, that vertical distance falls to about 0.07 eV.", "The gap of these bands, 1.36 eV, is well under HSE06's, 2.74, but HSE06 can overstate the gaps of such compounds, so either may be the nearer.", "The magnetic cell is twice as large as the crystal's primitive cell. That folds the bands, so the next band can be the same one, brought from another wavevector."], "on_the_method": {"known_error": "We have no test on magnets or on bands as narrow as its electrons' and holes', whose masses depend strongly on the functional and the U, and whose real carriers often hop as small polarons."}}, "run_times": {"this_property": ["r²SCAN+U single point with band energies, 5 runs (24 atoms, 96 k-points, spin-polarised): from 17 s (bands at 2 k-points) to 80 s (bands at 320 k-points) on 16 vCPUs (AMD EPYC), summing to 4.3 min.", "BoltzTraP2, band interpolation and Boltzmann transport (24 atoms, 6 bands, 275 irreducible k-points): 3 s on 4 vCPUs (Intel Xeon).", "Together these used 69 vCPU-minutes."]}}